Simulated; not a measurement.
{"formula": "SrCr2O4", "space_group": "Pmmn", "property": "surface energy and band edges", "of": {"face": "(0 1 1)", "terminations": ["half a plane of O, with Sr at 0.21 Å beneath it as cut", "half a plane of O, with Sr at 0.64 Å beneath it as cut"]}, "method": {"name": "r²SCAN+U (U = 1 eV on Cr) on a slab, with HSE06 for the band edges that are marked so", "program": "dft", "known_error": "Magnets with a gap are untested, and on ten faces of other crystals ionisation energies were on average 0.8 eV too low in r²SCAN and 0.4 eV off in HSE06, and up to 1.7 and 1.1 too low. No slab in those tests had a U."}, "notes": ["The slab was started in the crystal's magnetic order, and no other was tried at the face.", "The band edges are the crystal's own, and leave out the face's states in the gap, which either side may hold.", "The moments are sizes, for each element's outermost atoms, however deep those lie. Each is within a sphere whose radius is about 0.4 of its atom's shortest bond, so a change in that bond at the face changes the value by that alone.", "The cut leaves half of one plane on each side, and a face that ends in a whole plane can have very different values.", "The cut breaks 13.4 Cr–O (1.97 to 2.04 Å) and 6.7 Sr–O (2.42 to 2.57 Å) bonds per nm², for the two new faces together.", "The slab's two sides differ, so its energy and stress are their means, and any pair of numbers is in the order of the terminations.", "With a U, the d or f electrons at a face may have several states, and no other was sought.", "The slab is bare and stoichiometric. A learned potential (PET-OMat) chose its cut and starting positions, from which r²SCAN+U relaxed it, with its middle held. A reconstruction may have been missed.", "The remaining notes are on the crystal's structure and ground state.", "In our tests on oxides, the gap in r²SCAN with a U missed measured ones by 0.5 eV on average, and was about as often too wide as too narrow.", "r²SCAN+U can choose the wrong magnetic order, or give one to a crystal that really has none."], "caution": "Some of these results are doubtful; see the notes after them.", "values": {"mean_surface_energy_J_per_m2": 1.43, "ionisation_energy_eV": [4.61, 4.88], "electron_affinity_eV": [1.41, 1.68], "ionisation_energy_hse06_eV": [5.54, 5.82], "electron_affinity_hse06_eV": [0.98, 1.26], "filled_surface_states_above_valence_top_eV": 0.94, "empty_surface_states_below_conduction_bottom_eV": 0.84, "mean_tensile_surface_stress_averaged_over_directions_N_per_m": 1.2, "outer_atoms_move_out_from_slab_middle_A": [{"O": -0.08}, {"O": {"least": -0.07, "greatest": 0.06}}], "moment_within_spheres_of_topmost_atoms_μB": [{"Cr": 2.33}, {"Cr": 2.29}], "their_moment_within_spheres_in_the_crystal_μB": [{"Cr": 2.41}, {"Cr": 2.41}]}, "structure": {"origin_choice": 2, "cell": {"a": 5.88, "b": 11.648, "c": 5.133}, "sites": [["Sr", "2a", 0.25, 0.25, 0.1387], ["Sr", "2b", 0.25, 0.75, 0.4557], ["Cr", "4c", 0, 0, 0], ["Cr", "4e", 0.25, 0.0068, 0.5036], ["O", "4e", 0.25, 0.0915, 0.8346], ["O", "4e", 0.25, 0.5849, 0.1731], ["O", "8g", 0.003, 0.594, 0.6662]], "relaxed_in": "r²SCAN+U (U = 1 eV on Cr)", "starting_structure": "a measured one from the Crystallography Open Database", "slab": {"atoms": 140, "thickness_A": 23.5, "surface_cell": {"a": 5.88, "b": 12.73, "gamma": 90.0}}}, "ground_state": {"method": "r²SCAN+U", "program": "dft", "energy_above_hull_meV_per_atom": 0, "magnetic_order": "antiferromagnetic"}, "notes_on_the_results": {"notes": ["Those differ slightly, which adds to the error of any difference between the runs, and can by itself fail a check.", "Relaxing forms new Cr–O bonds of 1.86 Å in place of severed ones.", "It moves O atoms by up to 2.8 Å, so the values are of a face that has rearranged, and may no longer end as it was cut.", "Another cut of this face gives 1.43 J/m², as the mean of its two sides.", "The remaining notes are on the crystal's structure and ground state.", "In its magnetic order, a distortion shifts atoms by up to 0.04 Å, which is averaged out in the structure that is given."]}, "run_times": {"this_property": ["The learned potential PET-OMat, first guess at the structure, which DFT may not use (28 atoms): 9 s on 4 vCPUs (AMD EPYC).", "The learned potential PET-OMat, screening and relaxations of candidate slabs, 5 runs: from 10 s (at most 96 atoms) to 5.4 min (at most 96 atoms, 9 faces) on 16 vCPUs (AMD EPYC), summing to 15 min.", "r²SCAN+U relaxation in a fixed cell, 7 runs (spin-polarised, cell with vacuum): from 2.7 min (84 atoms, 6 k-points, 7 steps) to 6.3 min (168 atoms, 4 k-points, 6 steps) on 16 vCPUs (AMD EPYC), summing to 34 min.", "r²SCAN+U relaxation in a fixed cell (112 atoms, 28 k-points, spin-polarised, cell with vacuum, 5 steps): 8.9 min on 32 vCPUs (AMD EPYC).", "r²SCAN+U single point, 14 runs (spin-polarised): from 25 s (28 atoms, 40 k-points) to 6.7 min (140 atoms, 8 k-points, cell with vacuum) on 16 vCPUs (AMD EPYC), summing to 41 min.", "r²SCAN+U single point with band energies, 4 runs (spin-polarised): from 15 s (28 atoms, 24 k-points, bands at 1 k-point) to 13 min (168 atoms, 4 k-points, bands at 12 k-points, cell with vacuum) on 16 vCPUs (AMD EPYC), summing to 37 min.", "r²SCAN+U single point with band energies (28 atoms, 18 k-points, bands at 1 k-point, spin-polarised): 37 s on 4 vCPUs (AMD EPYC).", "HSE06 single point with band energies (28 atoms, 18 k-points, bands at 5 k-points, spin-polarised): 2.0 min on 16 vCPUs (Intel Xeon).", "HSE06 single point, 3 runs (spin-polarised, cell with vacuum): from 4.6 min (84 atoms, 3 k-points) to 15 min (112 atoms, 4 k-points) on 16 vCPUs (AMD EPYC), summing to 24 min.", "r²SCAN+U relaxation in a fixed cell (56 atoms, 6 k-points, spin-polarised, cell with vacuum, 8 steps): 15 min on 16 vCPUs (AMD EPYC).", "r²SCAN+U single point, 2 runs (60 k-points, spin-polarised, cell with vacuum): 22 min (56 atoms) and 96 min (112 atoms) on 32 vCPUs.", "r²SCAN+U single point (56 atoms, 8 k-points, spin-polarised, cell with vacuum): 6.2 min on 16 vCPUs (AMD EPYC).", "HSE06 single point, with its SCF unconverged (56 atoms, 8 k-points, spin-polarised, cell with vacuum): 17 min on 16 vCPUs (AMD EPYC).", "HSE06 single point, unfinished (56 atoms, 8 k-points, spin-polarised, cell with vacuum): 20 h on 16 vCPUs (AMD EPYC).", "Together these used 438 vCPU-hours.", "These runs were for 4 cuts of its faces together."]}}